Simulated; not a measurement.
{"formula": "K2Mo2O7", "space_group": "P-1", "property": "relaxed structure and ground state", "method": {"name": "RPBE", "program": "dft", "in_general": "The crystal is relaxed with density functional theory in a plane-wave PAW code, using RPBE, a GGA functional, with spin. DFT starts from a learned potential's guess (PET-MAD or PET-OMat) where that lies near the starting structure, and from the starting structure too where the guess goes far. A few collinear magnetic orders are tried wherever a moment survives, and the relaxation keeps the starting symmetry unless such an order lowers it. All this is at 0 K, for perfectly ordered crystals, without zero-point energy, spin–orbit coupling, a Hubbard U or long-range dispersion forces."}, "structure": {"cell": {"a": 7.518, "b": 7.68, "c": 7.951, "alpha": 75.96, "beta": 72.13, "gamma": 87.46}, "sites": [["K", "2i", 0.1596, 0.2965, 0.3523], ["K", "2i", 0.2858, 0.8453, 0.0152], ["Mo", "2i", 0.2667, 0.3908, 0.7842], ["Mo", "2i", 0.3474, 0.8421, 0.5249], ["O", "2i", -0.0238, 0.6067, 0.1787], ["O", "2i", 0.1502, 0.9224, 0.6639], ["O", "2i", 0.2506, 0.7246, 0.4091], ["O", "2i", 0.3177, 0.255, 0.9762], ["O", "2i", 0.3601, 0.6226, 0.7387], ["O", "2i", 0.3689, 0.2961, 0.5945], ["O", "2i", 0.4548, 0.0436, 0.3525]], "relaxed_in": "RPBE", "starting_structure": "a measured one from the Crystallography Open Database", "before_relaxation": {"space_group": "P-1", "cell": {"a": 6.95, "b": 7.24, "c": 7.51, "alpha": 82.5, "beta": 68, "gamma": 88}, "sites": [["K", "2i", 0.191, 0.3342, 0.3467], ["K", "2i", 0.2627, 0.8816, 0.0627], ["Mo", "2i", 0.255, 0.4122, 0.8045], ["Mo", "2i", 0.328, 0.8496, 0.5528], ["O", "2i", 0.0159, 0.5869, 0.1488], ["O", "2i", 0.1211, 0.9584, 0.7163], ["O", "2i", 0.211, 0.7072, 0.4487], ["O", "2i", 0.3221, 0.2749, 0.9817], ["O", "2i", 0.3384, 0.6463, 0.7686], ["O", "2i", 0.3829, 0.3165, 0.5852], ["O", "2i", 0.4449, 0.0365, 0.355]]}}, "values": {"volume_Å3_per_atom": 19.26, "density_g_per_cm3": 3.0, "formation_energy_eV_per_atom": -2.015, "band_gap_eV": 3.44, "least_direct_gap_eV": 3.47, "magnetic_order": "none"}, "measured": ["The calculation began from the structure of COD 1530332 (Kristallografiya 16, 742, 1971)."], "notes_on_the_results": {"notes": ["Relaxed K₂Mo₂O₇: space group P-1, 22 atoms in the primitive cell, 19.26 Å³ per atom, 3.00 g/cm³", "Neighbours: K1 has 9 O at 2.84 to 3.55 Å [1 more O at 3.80 Å]. K2 has 7 O at 2.80 to 3.18 Å. Mo1 has 4 O at 1.76 to 1.85 Å [MoO₄ tetrahedron]. Mo2 has 6 O (3 at 1.74 to 1.82 and 3 at 2.11 to 2.37 Å) [MoO₆ octahedron, uneven bonds, angles 76 to 104°]. O1 has 1 Mo at 1.76 Å and 2 K at 2.80 and 2.96 Å. O2 and O4 have 1 Mo at 1.74 to 1.77 Å and 3 K at 2.95 to 3.29 Å. O3 has 1 Mo at 1.75 Å and 3 K (1 at 2.97, 1 at 3.07 and 1 at 3.55 Å). O5 has 2 Mo at 1.85 and 2.11 Å (127° apart) and 2 K at 3.01 and 3.51 Å. O6 has 2 Mo at 1.78 and 2.37 Å (137° apart) and 1 K at 2.84 Å. O7 has 2 Mo at 1.82 and 2.31 Å (104° apart) and 2 K at 2.88 and 2.92 Å. The shortest Mo–Mo distance is 3.28 Å, K–Mo 3.77 Å and K–K 4.00 Å.", "DFT ends in this structure from a learned potential's guess, which lay near the starting structure.", "Formation energy: −2.015 eV per atom, from bcc K (space group Im-3m), bcc Mo (space group Im-3m) and O₂ molecules.", "Magnetism: no moments survive from a start with parallel spins.", "Band gap (RPBE): 3.44 eV, indirect, from the zone-boundary point k = (0.5, 0, 0) to the zone-boundary point k = (0.5, 0.5, 0.5). The least direct gap is 3.47 eV, at the zone-boundary point k = (0.5, 0.5, 0.5). Here k is in the reciprocal axes of the conventional cell."]}, "run_times": {"this_calculation": ["The learned potential PET-MAD, first guess at the structure, which DFT may not use (22 atoms): 13 s on 4 vCPUs (Intel Xeon).", "RPBE single point, 2 runs (22 atoms): 6 s (36 k-points, spin-polarised) and 12 s (96 k-points) on 16 vCPUs (AMD EPYC).", "RPBE relaxation, 2 runs (22 atoms): 6 s (3×3×3 k-mesh, 2 steps) and 10 s (36 k-points, 11 steps) on 16 vCPUs.", "RPBE single point with band energies, 2 runs (22 atoms, 3×3×3 k-mesh): 11 s (bands at 105 k-points) and 12 s (bands at 53 k-points) on 16 vCPUs.", "Together these used 16 vCPU-minutes."]}}